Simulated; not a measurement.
{"formula": "ZrCuZn3", "space_group": "P2_1/m", "property": "electric field gradients and quadrupole couplings", "method": {"name": "r²SCAN", "program": "dft", "known_error": "In our tests on 74 crystals, 83 quadrupole couplings of various elements lay typically 10% from the measured ones, and within 25% four times in five, though small ones can be far off."}, "notes": ["The gradients are for atoms at rest. Vzz is the tensor's principal value of largest size. A coupling is the size of eQVzz/h, for the isotope's tabulated quadrupole moment Q (Stone, IAEA, INDC(NDS)-0833, 2021). A site's number counts its element's sites in the structure's order."], "caution": "Some of these results are doubtful; see the notes after them.", "values": {"sites": {"Zr": {"Vzz_1e21_V_per_m2": -2.35, "asymmetry": 0.91, "isotope": "91Zr", "quadrupole_coupling_size_MHz": 10.0, "highest_NQR_line_MHz": 2.68}, "Cu": {"Vzz_1e21_V_per_m2": 1.99, "asymmetry": 0.04, "Vzz_axis": "at 38° to its shortest bond (to Zn)", "isotope": "63Cu", "quadrupole_coupling_size_MHz": 10.6, "highest_NQR_line_MHz": 5.28}, "Zn1": {"Vzz_1e21_V_per_m2": 3.06, "asymmetry": 0.42, "isotope": "67Zn", "quadrupole_coupling_size_MHz": 9.02, "highest_NQR_line_MHz": 2.62}, "Zn2": {"Vzz_1e21_V_per_m2": -1.8, "asymmetry": 0.27, "isotope": "67Zn", "quadrupole_coupling_size_MHz": 5.32, "highest_NQR_line_MHz": 1.57}, "Zn3": {"Vzz_1e21_V_per_m2": 0.75, "asymmetry": 0.57, "isotope": "67Zn", "quadrupole_coupling_size_MHz": 2.22, "highest_NQR_line_MHz": 0.629}}}, "structure": {"cell": {"a": 5.914, "b": 4.064, "c": 6.63, "beta": 107.99}, "sites": [["Zr", "2e", 0.1658, 0.25, 0.2013], ["Cu", "2e", 0.81, 0.25, 0.448], ["Zn", "2e", 0.1548, 0.25, 0.7704], ["Zn", "2e", 0.4913, 0.25, 0.626], ["Zn", "2e", 0.6389, 0.25, 0.0332]], "relaxed_in": "r²SCAN", "starting_structure": "a calculated one from the Alexandria database"}, "ground_state": {"method": "r²SCAN", "program": "dft", "energy_above_hull_meV_per_atom": 68, "magnetic_order": "none"}, "notes_on_the_results": {"notes": ["By Löwdin's projections, Cu's d orbitals hold 9.77 electrons, and dxy + dx²−y² − (dxz + dyz)/2 − dz² is −0.01, with z along the axis of Vzz. These counts move charge from anions to cations, so they compare only between sites with like neighbours, and to about 0.03 electron. A positive imbalance makes Vzz more positive, but uneven p orbitals, which aren't counted, often outweigh it.", "At Zr, Zn1, Zn2 and Zn3, a coarser mesh of k-points may change the gradient by up to a quarter, or by 0.04 × 10²¹ V/m² where it is small.", "Where the asymmetry is near 1, Vzz's sign and axis say little."]}, "run_times": {"this_property": ["r²SCAN single point with electric field gradients, 2 runs (10 atoms): 16 s (1,152 k-points) and 72 s (2,618 k-points) on 16 vCPUs.", "r²SCAN single point (10 atoms, 588 k-points): 36 s on 16 vCPUs (Intel Xeon).", "Together these used 33 vCPU-minutes."]}}